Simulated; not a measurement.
{"material": "amorphous Er₁O₀.₉₁N₀.₃₉ on monolayer MoSe₂", "family": "amorphous insulators on monolayer channels", "design": {"channel": "MoSe2", "host": "Er", "guest": null, "share": 0.3, "nitrogen": 0.3}, "what": "one periodic stack of amorphous Er₁O₀.₉₁N₀.₃₉ and monolayer MoSe₂, with two interfaces", "formula": "Er51Mo12H8N21O49Se24", "method": "A stack is periodic, with one perfect trigonal prismatic sheet of 12 formula units between the two faces of a film of the insulator. The film was melted and quenched alone by the learned potential PET-MAD, with every mass set to 25 u, and four hydrogens on each face, which extra anions balance (two H₂O in an oxide). Restraints kept it within 21 Å, the anions apart, and each hydrogen on an anion near its face. That potential, with D3's dispersion, laid the sheet on the film and set the stack's height. Then r²SCAN+rVV10 relaxed its atoms for up to about eight steps at Γ, and r²SCAN at one other k-point lined up the sheet and the film's middle by the potentials at their atoms. The insulator's edges are medians over 6 cells of the glass alone, which PET-MAD quenched and r²SCAN relaxed. They are from PBE0 with 1/ε∞ of exact exchange, in one snapshot of PET-MAD's zero-point and 300 K vibrations. The sheet is cut from the 2H crystal, as r²SCAN+rVV10 relaxes that. Its edges are the free sheet's in HSE06, each moved as spin–orbit coupling moves r²SCAN's. The code is our DFT code, but for the crystal, the spin–orbit shifts and the glass's ε∞, which are VASP's.", "check_against_measurements": {"summary": "This method failed its check, against 20 barriers for holes by photoemission on MoS₂ and WS₂ of one or more layers. A change of insulator was 1.31 eV off (root mean square), where 0.5 was allowed and predicting no change gives 1.28. The values were 1.0 eV off, and the worst, one each of TiO₂ and ZnO, 2.5 eV. Three changes of channel on silica were 0.95 eV off, against 0.57. Six conduction edges by internal photoemission were from 0.4 eV too low to 1.4 eV too high. These figures are from before hydrogen was tethered to the anions in the melt. The channel's gap, which the barrier for electrons subtracts, is unchecked, as are the density, the permittivity and the bonds.", "properties": {}}, "known_limit": "Where our DFT code holds a lanthanide's 4f shell in the core, it uses pslibrary's PAW files with an added f projector. That projector was set by agreement with VASP, so a repeat in VASP isn't wholly independent.", "caveats": ["The barriers rest on the dipoles of the film's faces, which the potential and the assumed amount of hydrogen set, and the standard errors leave that out. The potential feels no long-range field, and nothing keeps a film unpolarised. So a stack's barriers are for the film's middle, between faces whose own can differ by 2 eV. An insulator that is grown on a sheet may meet it quite differently, and its screening of the sheet's gap isn't included.", "A stack has a gap if r²SCAN gives it over 0.3 eV at its one k-point. The others are averaged in, and the mean is unsound if they are the majority.", "The learned potential treated Er as Y. DFT has Er with its 4f shell in the core, so the edges leave out any 4f levels.", "By our own rule, a cell is partly crystallised if its cations' strongest Bragg peak is over half a perfect crystal's. Glassy ones have 0.15 to 0.4 of it, and some lie between.", "The hybrid's gaps of these glasses can miss those of real films by about 2 eV either way. Silica's is 9.9 eV against a measured 8.9 (Afanas'ev and Stesmans, 2000).", "The quick quench leaves defects in some films, such as molecules of water, or silicon with under four anions."], "this_stack": {"electron_barrier_ev": null, "hole_barrier_ev": null, "r2scan_gap_at_one_k_point_ev": 0.137}, "mean_of_all_stacks": {"electron_barrier_ev": null, "hole_barrier_ev": null, "percent_with_a_gap": 25.0}, "partly_crystallised": false, "strongest_bragg_peak_of_the_cations": 0.346, "closest_pair_across_without_hydrogen": {"atoms": "Se–O", "angstrom": 3.0}, "hydrogens_on_no_anion": 0, "oxygens_with_two_or_more_hydrogens": 0, "quench_ps": 15.0, "structure_from_learned_potential": {"lattice_angstrom": [[11.46, 0.0, 0.0], [-5.73, 9.924, 0.0], [0.0, 0.0, 24.959]], "sites_fractional": [["Mo", 0.1531, 0.6694, 0.0601], ["Se", 0.8208, 0.3354, 0.9948], ["Se", 0.8168, 0.335, 0.1275], ["Mo", 0.3185, 0.0025, 0.0595], ["Se", 0.9845, 0.6664, 0.9931], ["Se", 0.9859, 0.6733, 0.1242], ["Mo", 0.1501, 0.1681, 0.0604], ["Se", 0.8171, 0.8376, 0.9929], ["Se", 0.8197, 0.8343, 0.1247], ["Mo", 0.3194, 0.5026, 0.062], ["Se", 0.9851, 0.1708, 0.9941], ["Se", 0.9837, 0.1662, 0.1262], ["Mo", 0.4847, 0.8339, 0.0602], ["Se", 0.1527, 0.5004, 0.9955], ["Se", 0.152, 0.5041, 0.1276], ["Mo", 0.4838, 0.3339, 0.0609], ["Se", 0.1528, 0.0047, 0.9921], ["Se", 0.1491, 0.9993, 0.1248], ["Mo", 0.6509, 0.6686, 0.0598], ["Se", 0.3162, 0.3356, 0.9958], ["Se", 0.3171, 0.3334, 0.1277], ["Mo", 0.8178, 0.0026, 0.0597], ["Se", 0.483, 0.6659, 0.9939], ["Se", 0.4876, 0.6702, 0.1276], ["Mo", 0.6516, 0.1696, 0.06], ["Se", 0.3196, 0.8356, 0.9937], ["Se", 0.3182, 0.8365, 0.1265], ["Mo", 0.8185, 0.5007, 0.0607], ["Se", 0.4854, 0.1701, 0.9932], ["Se", 0.484, 0.1665, 0.1263], ["Mo", 0.985, 0.8373, 0.0575], ["Se", 0.6514, 0.4996, 0.995], ["Se", 0.6522, 0.5028, 0.1266], ["Mo", 0.9849, 0.3354, 0.0618], ["Se", 0.6504, 0.0019, 0.9938], ["Se", 0.6503, 0.0025, 0.1254], ["O", 0.954, 0.7535, 0.7209], ["Er", 0.7558, 0.5655, 0.7158], ["Er", 0.9002, 0.8911, 0.8608], ["Er", 0.1151, 0.5016, 0.2573], ["Er", 0.6423, 0.1341, 0.5169], ["O", 0.3771, 0.2745, 0.6227], ["Er", 0.7144, 0.7418, 0.5142], ["Er", 0.1058, 0.8001, 0.2415], ["N", 0.0831, 0.2206, 0.5502], ["O", 0.7845, 0.8645, 0.7875], ["Er", 0.7811, 0.8167, 0.2932], ["Er", 0.2714, 0.6334, 0.8105], ["N", 0.9029, 0.9755, 0.6473], ["O", 0.648, 0.8958, 0.3328], ["Er", 0.0307, 0.8515, 0.6425], ["N", 0.5673, 0.7694, 0.4686], ["N", 0.2981, 0.4427, 0.7794], ["Er", 0.6653, 0.8204, 0.6584], ["O", 0.9083, 0.1806, 0.7476], ["O", 0.6004, 0.9361, 0.711], ["Er", 0.0663, 0.6432, 0.7256], ["O", 0.0172, 0.7986, 0.8408], ["O", 0.1541, 0.0021, 0.5763], ["N", 0.3718, 0.1672, 0.7939], ["O", 0.1068, 0.7918, 0.4324], ["Er", 0.0467, 0.3733, 0.4928], ["O", 0.6021, 0.336, 0.4103], ["N", 0.2781, 0.246, 0.3146], ["Er", 0.4001, 0.1952, 0.7057], ["N", 0.3454, 0.2268, 0.499], ["Er", 0.3809, 0.538, 0.6976], ["O", 0.5261, 0.3323, 0.2457], ["Er", 0.9511, 0.5872, 0.8606], ["Er", 0.8305, 0.4046, 0.6087], ["O", 0.6159, 0.2967, 0.5533], ["O", 0.853, 0.5266, 0.3519], ["N", 0.6722, 0.5953, 0.2951], ["Er", 0.5769, 0.3986, 0.4887], ["N", 0.7698, 0.5974, 0.4755], ["O", 0.0693, 0.0635, 0.8183], ["Er", 0.0773, 0.3783, 0.7242], ["N", 0.0006, 0.2232, 0.2646], ["O", 0.2587, 0.819, 0.7665], ["O", 0.7548, 0.9475, 0.2318], ["N", 0.4877, 0.743, 0.8255], ["O", 0.16, 0.6413, 0.8852], ["O", 0.8396, 0.1878, 0.496], ["O", 0.6925, 0.2552, 0.3055], ["Er", 0.3707, 0.9253, 0.4323], ["Er", 0.5803, 0.3015, 0.8339], ["Er", 0.0534, 0.9132, 0.3747], ["O", 0.2743, 0.0236, 0.2391], ["O", 0.965, 0.4751, 0.4408], ["Er", 0.7218, 0.9526, 0.4168], ["Er", 0.1, 0.627, 0.3724], ["Er", 0.4452, 0.4634, 0.2943], ["Er", 0.2661, 0.2687, 0.8284], ["O", 0.1078, 0.1027, 0.4101], ["N", 0.0104, 0.9033, 0.2862], ["O", 0.7469, 0.1684, 0.6071], ["Er", 0.1672, 0.5656, 0.6136], ["Er", 0.7094, 0.5858, 0.3855], ["O", 0.343, 0.5729, 0.2733], ["O", 0.3348, 0.0517, 0.3753], ["O", 0.7436, 0.6762, 0.8816], ["Er", 0.5913, 0.4639, 0.6165], ["Er", 0.7827, 0.3196, 0.3877], ["N", 0.3297, 0.7337, 0.3935], ["O", 0.8296, 0.8198, 0.3812], ["N", 0.5999, 0.6039, 0.6817], ["N", 0.4605, 0.3935, 0.8745], ["N", 0.2103, 0.3941, 0.6468], ["O", 0.6606, 0.4876, 0.79], ["O", 0.055, 0.438, 0.3371], ["O", 0.784, 0.377, 0.8708], ["Er", 0.3748, 0.5885, 0.4346], ["O", 0.1871, 0.3741, 0.4294], ["O", 0.6622, 0.1666, 0.7861], ["Er", 0.4524, 0.7756, 0.5446], ["Er", 0.1034, 0.0772, 0.4991], ["Er", 0.9507, 0.0135, 0.7373], ["O", 0.5322, 0.5283, 0.5452], ["O", 0.8151, 0.596, 0.6161], ["Er", 0.1853, 0.9573, 0.7872], ["O", 0.9965, 0.5014, 0.5526], ["Er", 0.1414, 0.1119, 0.2516], ["Er", 0.3369, 0.247, 0.4026], ["O", 0.6507, 0.3473, 0.6782], ["Er", 0.4101, 0.7722, 0.309], ["Er", 0.6791, 0.1571, 0.6931], ["N", 0.9774, 0.4597, 0.6716], ["N", 0.196, 0.7167, 0.2914], ["Er", 0.5551, 0.5898, 0.8267], ["Er", 0.3713, 0.8482, 0.6889], ["O", 0.2471, 0.6176, 0.7161], ["Er", 0.8574, 0.0672, 0.5687], ["N", 0.1655, 0.0467, 0.7029], ["Er", 0.3728, 0.112, 0.5691], ["O", 0.1709, 0.7626, 0.6451], ["O", 0.4587, 0.0637, 0.6662], ["Er", 0.7641, 0.4678, 0.2703], ["Er", 0.1389, 0.1687, 0.6335], ["Er", 0.7517, 0.0992, 0.2897], ["O", 0.6625, 0.8635, 0.5752], ["O", 0.426, 0.9601, 0.5281], ["O", 0.5951, 0.0579, 0.4338], ["Er", 0.968, 0.6297, 0.4907], ["O", 0.805, 0.0585, 0.8671], ["O", 0.472, 0.4849, 0.3883], ["Er", 0.8581, 0.2695, 0.8244], ["N", 0.273, 0.5627, 0.5269], ["O", 0.8494, 0.1571, 0.3705], ["N", 0.0146, 0.4884, 0.7953], ["O", 0.5086, 0.987, 0.2661], ["O", 0.9604, 0.5596, 0.2324], ["Er", 0.4332, 0.1324, 0.295], ["Er", 0.0709, 0.2613, 0.3544], ["Er", 0.3067, 0.3947, 0.5542], ["Er", 0.6374, 0.9359, 0.7997], ["O", 0.8793, 0.9478, 0.4993], ["O", 0.4213, 0.7234, 0.6339], ["H", 0.978, 0.2031, 0.2246], ["H", 0.4979, 0.31, 0.2089], ["H", 0.8052, 0.9729, 0.1989], ["H", 0.4789, 0.9711, 0.2293], ["H", 0.7702, 0.0534, 0.9029], ["H", 0.7146, 0.6378, 0.9167], ["H", 0.4643, 0.404, 0.915], ["H", 0.2091, 0.7029, 0.9139]]}, "structure_after_r2scan": {"lattice_angstrom": [[11.46, 0.0, 0.0], [-5.73, 9.924, 0.0], [0.0, 0.0, 24.959]], "sites_fractional": [["Mo", 0.1307, 0.6756, 0.0628], ["Se", 0.7986, 0.3431, 0.9965], ["Se", 0.7959, 0.3426, 0.1305], ["Mo", 0.2969, 0.0096, 0.0622], ["Se", 0.9644, 0.6738, 0.9949], ["Se", 0.9648, 0.6798, 0.1283], ["Mo", 0.1311, 0.1769, 0.062], ["Se", 0.7977, 0.8447, 0.9944], ["Se", 0.7988, 0.8412, 0.127], ["Mo", 0.2986, 0.5097, 0.0633], ["Se", 0.9644, 0.1787, 0.9959], ["Se", 0.9634, 0.1745, 0.1286], ["Mo", 0.4642, 0.8418, 0.0623], ["Se", 0.1306, 0.5077, 0.9971], ["Se", 0.1321, 0.5102, 0.1303], ["Mo", 0.4638, 0.3419, 0.0624], ["Se", 0.1326, 0.0121, 0.9945], ["Se", 0.129, 0.0091, 0.1284], ["Mo", 0.6307, 0.6764, 0.0614], ["Se", 0.2977, 0.3439, 0.996], ["Se", 0.2975, 0.3417, 0.1298], ["Mo", 0.7973, 0.0094, 0.0618], ["Se", 0.463, 0.675, 0.9951], ["Se", 0.4664, 0.6772, 0.1294], ["Mo", 0.631, 0.1765, 0.0623], ["Se", 0.2973, 0.8421, 0.9962], ["Se", 0.2973, 0.8431, 0.1293], ["Mo", 0.7984, 0.5093, 0.063], ["Se", 0.4644, 0.1762, 0.9954], ["Se", 0.4634, 0.1744, 0.1287], ["Mo", 0.965, 0.8439, 0.0602], ["Se", 0.6317, 0.5084, 0.9962], ["Se", 0.6311, 0.5108, 0.1288], ["Mo", 0.9635, 0.3433, 0.0639], ["Se", 0.6301, 0.0095, 0.9954], ["Se", 0.631, 0.0094, 0.1287], ["O", 0.9543, 0.7432, 0.7144], ["Er", 0.7551, 0.5642, 0.7103], ["Er", 0.892, 0.8809, 0.8486], ["Er", 0.1254, 0.5041, 0.2641], ["Er", 0.6467, 0.1335, 0.5191], ["O", 0.3753, 0.2638, 0.6194], ["Er", 0.7189, 0.7396, 0.516], ["Er", 0.1137, 0.7955, 0.2485], ["N", 0.0888, 0.2216, 0.549], ["O", 0.7918, 0.8729, 0.7757], ["Er", 0.7853, 0.8137, 0.2983], ["Er", 0.2757, 0.635, 0.8035], ["N", 0.9128, 0.9841, 0.6446], ["O", 0.6547, 0.8914, 0.3367], ["Er", 0.0516, 0.8663, 0.6438], ["N", 0.5722, 0.7595, 0.4703], ["N", 0.3135, 0.4459, 0.7771], ["Er", 0.675, 0.8257, 0.6572], ["O", 0.9311, 0.1902, 0.7474], ["O", 0.6029, 0.9381, 0.7059], ["Er", 0.0668, 0.6377, 0.7189], ["O", 0.0066, 0.7855, 0.8347], ["O", 0.157, 0.0037, 0.5735], ["N", 0.376, 0.1622, 0.7886], ["O", 0.1089, 0.7852, 0.4324], ["Er", 0.0572, 0.3803, 0.4949], ["O", 0.626, 0.3386, 0.414], ["N", 0.3042, 0.2376, 0.3142], ["Er", 0.3987, 0.1883, 0.7006], ["N", 0.3488, 0.2234, 0.4966], ["Er", 0.3905, 0.5438, 0.6943], ["O", 0.5478, 0.3337, 0.2502], ["Er", 0.9614, 0.5796, 0.8511], ["Er", 0.8432, 0.3993, 0.604], ["O", 0.6122, 0.2903, 0.5521], ["O", 0.864, 0.5312, 0.3546], ["N", 0.6805, 0.595, 0.2987], ["Er", 0.5809, 0.3977, 0.4884], ["N", 0.7769, 0.5989, 0.4773], ["O", 0.0743, 0.057, 0.8148], ["Er", 0.0883, 0.3827, 0.7196], ["N", 0.0103, 0.209, 0.2716], ["O", 0.2534, 0.811, 0.7624], ["O", 0.7608, 0.9481, 0.2368], ["N", 0.4909, 0.7431, 0.8142], ["O", 0.1666, 0.6419, 0.8796], ["O", 0.8494, 0.209, 0.502], ["O", 0.7148, 0.2604, 0.308], ["Er", 0.3873, 0.9256, 0.4343], ["Er", 0.5888, 0.3055, 0.8239], ["Er", 0.042, 0.8988, 0.3812], ["O", 0.2774, 0.0147, 0.2412], ["O", 0.9772, 0.4808, 0.4423], ["Er", 0.7258, 0.9435, 0.4206], ["Er", 0.1146, 0.6263, 0.3778], ["Er", 0.4551, 0.459, 0.3015], ["Er", 0.272, 0.2617, 0.8223], ["O", 0.1166, 0.0997, 0.4089], ["N", 0.0156, 0.8935, 0.2929], ["O", 0.7436, 0.1623, 0.6058], ["Er", 0.178, 0.5697, 0.6115], ["Er", 0.7168, 0.5805, 0.3887], ["O", 0.3478, 0.5646, 0.2825], ["O", 0.3641, 0.0561, 0.3779], ["O", 0.7139, 0.6963, 0.8798], ["Er", 0.5901, 0.4509, 0.615], ["Er", 0.8046, 0.3289, 0.3895], ["N", 0.3404, 0.7295, 0.3967], ["O", 0.8281, 0.8129, 0.3844], ["N", 0.6055, 0.6067, 0.6759], ["N", 0.4603, 0.3826, 0.8705], ["N", 0.2259, 0.3976, 0.6434], ["O", 0.6668, 0.4964, 0.7873], ["O", 0.049, 0.4316, 0.3399], ["O", 0.79, 0.3756, 0.864], ["Er", 0.3805, 0.5812, 0.4377], ["O", 0.1856, 0.3791, 0.4294], ["O", 0.6697, 0.1661, 0.7799], ["Er", 0.4604, 0.7748, 0.5443], ["Er", 0.1068, 0.0805, 0.4989], ["Er", 0.9631, 0.025, 0.7327], ["O", 0.5364, 0.5228, 0.5452], ["O", 0.8041, 0.5623, 0.6175], ["Er", 0.1863, 0.9531, 0.7825], ["O", 0.0093, 0.5091, 0.5518], ["Er", 0.1482, 0.1016, 0.2607], ["Er", 0.3433, 0.2305, 0.4034], ["O", 0.6342, 0.3344, 0.682], ["Er", 0.419, 0.7675, 0.3143], ["Er", 0.666, 0.1531, 0.6876], ["N", 0.9877, 0.4558, 0.6664], ["N", 0.2064, 0.7132, 0.2963], ["Er", 0.5403, 0.5773, 0.8205], ["Er", 0.3728, 0.8429, 0.6868], ["O", 0.2508, 0.6153, 0.7125], ["Er", 0.8621, 0.0692, 0.5672], ["N", 0.1672, 0.0403, 0.7], ["Er", 0.3737, 0.1097, 0.5646], ["O", 0.1767, 0.762, 0.6432], ["O", 0.4534, 0.0552, 0.6634], ["Er", 0.7777, 0.4691, 0.2758], ["Er", 0.1438, 0.1711, 0.6298], ["Er", 0.7574, 0.0941, 0.2971], ["O", 0.67, 0.8647, 0.5747], ["O", 0.4301, 0.9567, 0.5271], ["O", 0.6041, 0.0421, 0.4389], ["Er", 0.9738, 0.6297, 0.4912], ["O", 0.8057, 0.0549, 0.859], ["O", 0.4782, 0.4724, 0.3924], ["Er", 0.8615, 0.2653, 0.8167], ["N", 0.2819, 0.562, 0.5268], ["O", 0.8568, 0.1537, 0.3758], ["N", 0.0197, 0.4852, 0.7886], ["O", 0.5162, 0.9843, 0.2737], ["O", 0.9732, 0.5626, 0.235], ["Er", 0.4395, 0.1316, 0.2966], ["Er", 0.0716, 0.2582, 0.3599], ["Er", 0.3134, 0.3968, 0.5554], ["Er", 0.6431, 0.9361, 0.7913], ["O", 0.8787, 0.9513, 0.4965], ["O", 0.4245, 0.7239, 0.6321], ["H", 0.9864, 0.1905, 0.2318], ["H", 0.5151, 0.318, 0.2139], ["H", 0.8252, 0.9833, 0.2081], ["H", 0.4885, 0.967, 0.2366], ["H", 0.7673, 0.047, 0.8943], ["H", 0.7087, 0.6311, 0.9054], ["H", 0.4764, 0.392, 0.9108], ["H", 0.2159, 0.7149, 0.9043]]}, "definitions": "The barrier for holes is the channel's valence edge less the insulator's, and that for electrons is the insulator's conduction edge less the channel's. By our own rule, the glass's valence edge passes over one filled level for every 20 anions, which in oxides usually puts it 0.2 to 0.7 eV under the highest, and with nitrogen can put it further. Its conduction edge passes over up to as many empty levels that are spread over fewer than ten atoms.", "notes_on_the_results": {"why_null": "Most of this design's stacks have no gap, so charge can cross their interfaces and pin the line-up. The mean barriers are left null, as are those of each stack with no gap."}, "run_times": ["r²SCAN and HSE06 on the channel in our DFT code, 2 runs (3 to 12 atoms): 10 to 58 s each on 16 vCPUs (AMD EPYC).", "melt, quench and vibrations of the glass with PET-MAD, 6 runs (99 atoms): 1,935 to 2,659 s each on 4 vCPUs (AMD EPYC).", "r²SCAN relaxation of the glass in our DFT code, 6 runs (99 atoms): 198 to 2,080 s each on 16 vCPUs (AMD EPYC, Intel Xeon).", "levels of the glass in our DFT code, once with HSE06 and twice with dielectric-dependent PBE0, 6 runs (99 atoms): 238 to 650 s each on 16 vCPUs (AMD EPYC, Intel Xeon).", "melt and quench of the film with PET-MAD, 16 runs (129 atoms): 1,368 to 2,570 s each on 4 vCPUs (AMD EPYC, Intel Xeon).", "relaxation of the sheet on the film with PET-MAD and D3, 16 runs (165 atoms): 214 to 756 s each on 4 vCPUs (AMD EPYC).", "r²SCAN+rVV10 relaxation of the stack in our DFT code, 16 runs (165 atoms): 118 to 369 s each on 16 vCPUs (AMD EPYC, Intel Xeon)."]}